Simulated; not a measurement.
{"formula": "C15H18N2O2S", "space_group": "P-1", "property": "electric field gradients and quadrupole couplings", "method": {"name": "r²SCAN+rVV10", "program": "dft", "known_error": "In our tests on 74 crystals, 83 quadrupole couplings of various elements lay typically 10% from the measured ones, and within 25% four times in five, though small ones can be far off."}, "notes": ["The gradients are for atoms at rest. Vzz is the tensor's principal value of largest size. A coupling is the size of eQVzz/h, for the isotope's tabulated quadrupole moment Q (Stone, IAEA, INDC(NDS)-0833, 2021). A site's number counts its element's sites in the structure's order.", "Our tests had no ²H, and no ¹⁴N in a molecule. Where water or a CH₃, NH₃ or NH₄ group turns, a measured coupling is an average, and can be far smaller.", "The remaining notes are on the crystal's structure and ground state.", "In a crystal of molecules, the gap in r²SCAN+rVV10 was typically 35 to 45% narrower than by G₀W₀ in our tests."], "caution": "Some of these results are doubtful; see the notes after them.", "structure": {"cell": {"a": 7.245, "b": 9.206, "c": 11.968, "alpha": 73.05, "beta": 88.93, "gamma": 69.37}, "sites": [["C", "2i", 0.011, 0.2736, 0.3283], ["C", "2i", 0.0105, 0.8862, 0.1474], ["C", "2i", 0.1231, 0.9816, 0.1666], ["C", "2i", 0.1313, 0.1885, 0.2465], ["C", "2i", 0.1338, 0.7216, 0.1373], ["C", "2i", 0.1491, 0.6174, 0.3609], ["C", "2i", 0.18, 0.3034, 0.912], ["C", "2i", 0.1889, 0.072, 0.8512], ["C", "2i", 0.2244, 0.5968, 0.2563], ["C", "2i", 0.2354, 0.5015, 0.4679], ["C", "2i", 0.3331, 0.9211, 0.8324], ["C", "2i", 0.3872, 0.4564, 0.2614], ["C", "2i", 0.3987, 0.3616, 0.4735], ["C", "2i", 0.4728, 0.341, 0.3685], ["C", "2i", 0.4898, 0.2368, 0.5891], ["H", "2i", -0.0038, 0.1851, 0.4084], ["H", "2i", 0.0232, 0.7259, 0.3595], ["H", "2i", 0.0845, 0.3464, 0.3524], ["H", "2i", 0.0851, 0.5753, 0.0397], ["H", "2i", 0.1365, 0.6458, 0.714], ["H", "2i", 0.1451, 0.274, 0.1644], ["H", "2i", 0.1762, 0.5203, 0.5485], ["H", "2i", 0.2556, 0.731, 0.0838], ["H", "2i", 0.2801, 0.1073, 0.2861], ["H", "2i", 0.2954, 0.8151, 0.8756], ["H", "2i", 0.3299, 0.9329, 0.7388], ["H", "2i", 0.4244, 0.1446, 0.868], ["H", "2i", 0.3549, 0.8335, 0.4151], ["H", "2i", 0.4123, 0.1509, 0.6155], ["H", "2i", 0.4485, 0.4385, 0.181], ["H", "2i", 0.3982, 0.7659, 0.6289], ["H", "2i", 0.4825, 0.9001, 0.8646], ["H", "2i", 0.482, 0.2934, 0.6583], ["O", "2i", 0.0272, 0.0922, 0.2199], ["O", "2i", 0.2938, 0.9584, 0.1413], ["N", "2i", 0.0117, 0.6654, 0.0762], ["N", "2i", 0.2748, 0.1773, 0.8685], ["S", "2i", 0.3068, 0.4057, 0.9513]], "relaxed_in": "r²SCAN+rVV10", "starting_structure": "a measured one from the Crystallography Open Database"}, "values": {"sites": {"C1": {"Vzz_1e21_V_per_m2": 0.78, "asymmetry": 0.53}, "C2": {"Vzz_1e21_V_per_m2": 0.54, "asymmetry": 0.54}, "C3": {"Vzz_1e21_V_per_m2": -3.2, "asymmetry": 0.86}, "C4": {"Vzz_1e21_V_per_m2": 4.97, "asymmetry": 0.08}, "C5": {"Vzz_1e21_V_per_m2": 2.94, "asymmetry": 0.53}, "C6": {"Vzz_1e21_V_per_m2": 2.84, "asymmetry": 0.17}, "C7": {"Vzz_1e21_V_per_m2": 2.5, "asymmetry": 0.64}, "C8": {"Vzz_1e21_V_per_m2": -3.26, "asymmetry": 0.64}, "C9": {"Vzz_1e21_V_per_m2": 2.35, "asymmetry": 0.52}, "C10": {"Vzz_1e21_V_per_m2": 2.71, "asymmetry": 0.14}, "C11": {"Vzz_1e21_V_per_m2": 1.32, "asymmetry": 0.75}, "C12": {"Vzz_1e21_V_per_m2": 3.02, "asymmetry": 0.08}, "C13": {"Vzz_1e21_V_per_m2": 3.07, "asymmetry": 0.31}, "C14": {"Vzz_1e21_V_per_m2": 2.59, "asymmetry": 0.27}, "C15": {"Vzz_1e21_V_per_m2": 0.57, "asymmetry": 0.84}, "H1": {"Vzz_1e21_V_per_m2": 2.81, "asymmetry": 0.03, "isotope": "2H", "quadrupole_coupling_size_MHz": 0.194, "highest_NQR_line_MHz": 0.147}, "H2": {"Vzz_1e21_V_per_m2": 2.88, "asymmetry": 0.06, "isotope": "2H", "quadrupole_coupling_size_MHz": 0.199, "highest_NQR_line_MHz": 0.152}, "H3": {"Vzz_1e21_V_per_m2": 2.8, "asymmetry": 0.03, "isotope": "2H", "quadrupole_coupling_size_MHz": 0.193, "highest_NQR_line_MHz": 0.147}, "H4": {"Vzz_1e21_V_per_m2": 2.93, "asymmetry": 0.21, "isotope": "2H", "quadrupole_coupling_size_MHz": 0.202, "highest_NQR_line_MHz": 0.162}, "H5": {"Vzz_1e21_V_per_m2": 2.75, "asymmetry": 0.03, "isotope": "2H", "quadrupole_coupling_size_MHz": 0.19, "highest_NQR_line_MHz": 0.144}, "H6": {"Vzz_1e21_V_per_m2": 2.64, "asymmetry": 0.08, "isotope": "2H", "quadrupole_coupling_size_MHz": 0.183, "highest_NQR_line_MHz": 0.141}, "H7": {"Vzz_1e21_V_per_m2": 2.88, "asymmetry": 0.07, "isotope": "2H", "quadrupole_coupling_size_MHz": 0.199, "highest_NQR_line_MHz": 0.153}, "H8": {"Vzz_1e21_V_per_m2": 2.57, "asymmetry": 0.03, "isotope": "2H", "quadrupole_coupling_size_MHz": 0.178, "highest_NQR_line_MHz": 0.135}, "H9": {"Vzz_1e21_V_per_m2": 2.72, "asymmetry": 0.07, "isotope": "2H", "quadrupole_coupling_size_MHz": 0.188, "highest_NQR_line_MHz": 0.144}, "H10": {"Vzz_1e21_V_per_m2": 2.84, "asymmetry": 0.05, "isotope": "2H", "quadrupole_coupling_size_MHz": 0.196, "highest_NQR_line_MHz": 0.15}, "H11": {"Vzz_1e21_V_per_m2": 2.83, "asymmetry": 0.04, "isotope": "2H", "quadrupole_coupling_size_MHz": 0.196, "highest_NQR_line_MHz": 0.148}, "H12": {"Vzz_1e21_V_per_m2": 3.12, "asymmetry": 0.19, "isotope": "2H", "quadrupole_coupling_size_MHz": 0.216, "highest_NQR_line_MHz": 0.172}, "H13": {"Vzz_1e21_V_per_m2": 2.82, "asymmetry": 0.04, "isotope": "2H", "quadrupole_coupling_size_MHz": 0.195, "highest_NQR_line_MHz": 0.148}, "H14": {"Vzz_1e21_V_per_m2": 2.81, "asymmetry": 0.02, "isotope": "2H", "quadrupole_coupling_size_MHz": 0.194, "highest_NQR_line_MHz": 0.147}, "H15": {"Vzz_1e21_V_per_m2": 2.86, "asymmetry": 0.08, "isotope": "2H", "quadrupole_coupling_size_MHz": 0.197, "highest_NQR_line_MHz": 0.152}, "H16": {"Vzz_1e21_V_per_m2": 2.9, "asymmetry": 0.07, "isotope": "2H", "quadrupole_coupling_size_MHz": 0.2, "highest_NQR_line_MHz": 0.154}, "H17": {"Vzz_1e21_V_per_m2": 2.72, "asymmetry": 0.07, "isotope": "2H", "quadrupole_coupling_size_MHz": 0.188, "highest_NQR_line_MHz": 0.144}, "H18": {"Vzz_1e21_V_per_m2": 2.78, "asymmetry": 0.03, "isotope": "2H", "quadrupole_coupling_size_MHz": 0.192, "highest_NQR_line_MHz": 0.146}, "O1": {"Vzz_1e21_V_per_m2": 15.6, "asymmetry": 0.34, "isotope": "17O", "quadrupole_coupling_size_MHz": 9.64, "highest_NQR_line_MHz": 2.83}, "O2": {"Vzz_1e21_V_per_m2": -14.4, "asymmetry": 0.25, "isotope": "17O", "quadrupole_coupling_size_MHz": 8.89, "highest_NQR_line_MHz": 2.64}, "N1": {"Vzz_1e21_V_per_m2": -7.32, "asymmetry": 0.41, "Vzz_axis": "at 83° to the line to its nearest atom, an H", "isotope": "14N", "quadrupole_coupling_size_MHz": 3.62, "highest_NQR_line_MHz": 3.09}, "N2": {"Vzz_1e21_V_per_m2": -6.82, "asymmetry": 0.39, "Vzz_axis": "at 85° to the line to its nearest atom, an H", "isotope": "14N", "quadrupole_coupling_size_MHz": 3.37, "highest_NQR_line_MHz": 2.85}, "S": {"Vzz_1e21_V_per_m2": 21.0, "asymmetry": 0.56, "isotope": "33S", "quadrupole_coupling_size_MHz": 35.2, "highest_NQR_line_MHz": 18.5}}}, "ground_state": {"method": "r²SCAN+rVV10", "program": "dft", "energy_above_hull_meV_per_atom": 153, "magnetic_order": "none"}, "notes_on_the_results": {"notes": ["By Löwdin's projections, N1's p orbital along the axis of Vzz holds 1.58 electrons, and the two across it 1.23 each on average; N2's p orbital along the axis of Vzz holds 1.57 electrons, and the two across it 1.24 each on average. These counts move charge from anions to cations, so they compare only between sites with like neighbours, and to about 0.03 electron. In our tests such counts followed large changes of a gradient, but not always those of about 10%.", "Where the asymmetry is near 1, Vzz's sign and axis say little.", "The remaining notes are on the crystal's structure and ground state.", "Its volume ends 7% smaller than in the measured structure from which it began. The calculation leaves out thermal and zero-point expansion."]}, "run_times": {"this_property": ["r²SCAN+rVV10 single point with electric field gradients (76 atoms, 60 k-points): 53 s on 16 vCPUs (Intel Xeon).", "r²SCAN+rVV10 single point (76 atoms, 60 k-points): 82 s on 16 vCPUs (Intel Xeon).", "Together these used 36 vCPU-minutes."]}}